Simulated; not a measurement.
{"step": "AlCpCl2* → AlCpCl* + Cl*", "abbreviations": {"Cp": "cyclopentadienyl, C5H5"}, "face": "NiAl(110)", "about": "Part of a network of reactions for the thermal atomic layer deposition of NiAl on itself. The slab was cut from the crystal at rev-vdW-DF2's lattice (a = 2.881 Å), and is 6.2 Å thick, with its lowest 50% of atoms held and Al and Ni outermost. In rev-vdW-DF2 it had the lowest surface energy of 8 endings of 5 low-index faces that aren't polar, each in its smallest cell, at chemical potentials midway between those of the film's equilibria with its two neighbouring solids. In rev-vdW-DF2's tests of this slab with Cl, CO and an adatom, a finer k-mesh than the energies' moved an energy of adsorption by up to 0.02 eV (1.2%), a wider cell (where the site was the same) by 0.01 eV (1.1%), and more held layers by 0.04 eV (2.9%), where the percentages are of those energies' mean size.", "method": "Plane-wave PAW DFT in our DFT code. rev-vdW-DF2 made the structures and vibrations, from starts that learned potentials proposed, and r²SCAN+rVV10, optB88-vdW and RPBE are single points on those structures. optB88-vdW is close kin to rev-vdW-DF2, so their agreement shows little, and RPBE has no dispersion, so it binds large fragments too weakly. A star marks what is adsorbed. Each fragment is alone in its cell on a clean face, where a film that grows is crowded and rough. Energies are electronic, with no zero-point energy unless they say so. The slab is Al32Ni32, with its lowest 32 atoms held, in a cell of 0.94 nm² by 25 Å, with a dipole correction. Its k-mesh is 2×2 shifted for structures and 3×3 for energies, which are extrapolated from a Gaussian smearing of 0.2 eV. Each energy had a search for lower electronic states. rev-vdW-DF2's also tested for a magnet, and the other methods have spin only where it found one. Wavenumbers are with the slab held still, so by the reduced mass the stretch of a bond to one of its atoms is too low, by up to about half where that atom is much the lighter. Reactants and products are each at their lowest found, and apart, from runs that aren't among those timed here. Free molecules and solids were relaxed in rev-vdW-DF2 too, in cells and meshes of their own, and each method has one cutoff for them and the slab. Atoms count as bonded within 1.22 times the sum of their covalent radii plus 0.1 Å, and hollows of different stacking aren't told apart.", "search": "The learned potential PET-MAD began 18 scans and 40 guesses with the bonds half made, and refined the lowest, which it also tried at 24 other places. Another learned potential climbed from 32 copies of the lowest tops. DFT tried 2 of the lowest paths, and a lower one may exist. Moves between sites and conformers are taken to be faster than the step. One calculator jumped between all these structures, which is the likely cause of any warning on its trajectory's energy.", "known_errors": ["Against 15 barriers of small molecules on Ru, Rh, Ir and NiAl, derived from measurements (three are those of functionals that match molecular beams, one of them RPBE), the mean absolute error was 0.41 eV (46% of the mean size) in rev-vdW-DF2, 0.50 (55%) in r²SCAN+rVV10, 0.35 (39%) in optB88-vdW and 0.16 (18%) in RPBE. On average rev-vdW-DF2 put the 7 from the gas 0.56 eV (77%) too low, the 5 splittings on the surface 0.29 eV (31%) too low and the 3 recombinations 0.28 eV (22%) too high. In rev-vdW-DF2, 29 differences between them of over 0.2 eV (0.87 on average) were 58% off, and 86% had the right sign. So rev-vdW-DF2 missed our pass mark (0.2 eV and 25%, with differences under 50% off and 85% right in sign). RPBE met it. Trends between faces are barely tested. No measured case had a halogen, a precursor or a large ligand, or was on Mo or a silicide.", "In all 26 whole reactions that were checked against tabulated enthalpies (of metal halides, carbonyls and RuO₄), all four methods put the way from the gaseous precursor to the film too far uphill, by a mean 1.6 to 1.9 eV a molecule (47% to 57% of the mean size). Their spread doesn't show this error, and how it's shared among the steps is unknown.", "A random 162 steps were searched again on PET-MAD alone, about three times as hard and from another seed. In rev-vdW-DF2 its top was over 0.1 eV lower (about 14% of a typical barrier) in 24, and that much higher in 11. Only 10 of the lower ones were converged saddles that lead to the products, and those were at most 0.5 eV lower.", "As a test of the program alone, VASP made r²SCAN+rVV10 single points on the same structures for 1099 steps of smaller fragments without spin. Its barriers differed from our DFT code's by a mean 0.004 eV (0.6% of their mean size), and by at most 0.03."], "outcome": "The top is a saddle that was converged on DFT's forces, with a negative curvature along its mode. DFT relaxations from its two sides gave the structures before and after it. Those could stop at 0.05 eV/Å, so either may be a shelf and no true minimum.", "top_above_the_reactants_eV": {"rev-vdW-DF2": 0.34, "r²SCAN+rVV10": 0.31, "optB88-vdW": 0.39, "RPBE": 0.41, "range": "0.10 eV, 28% of their mean size (0.08 eV without RPBE)"}, "top_above_the_free_molecule_eV": {"rev-vdW-DF2": -1.33, "r²SCAN+rVV10": -1.38, "optB88-vdW": -1.38, "RPBE": 0.1, "range": "1.48 eV, 141% of their mean size (0.05 eV without RPBE)", "signs": "differ, but only by RPBE's"}, "reaction_energy_eV": {"rev-vdW-DF2": 0.25, "r²SCAN+rVV10": 0.12, "optB88-vdW": 0.35, "RPBE": 0.26, "range": "0.23 eV, 94% of their mean size (0.23 eV without RPBE)", "signs": "agree"}, "rates": {"about": "By transition-state theory, at kT/h over the highest in free energy of the top and the two sides, with no tunnelling, diffusion or count of equivalent paths. Where two fragments meet, a constant is per site, and is to be multiplied by both coverages. The adsorbate's atoms vibrate harmonically on a rigid slab, with imaginary modes and those under 50 cm⁻¹ raised to that, which understates the entropy of what is loosely bound.", "°C": [200, 300, 400], "forward": {"rev-vdW-DF2_zero_point_change_to_the_top_eV": -0.02, "rev-vdW-DF2_prefactor_over_the_top_at_300_°C_per_s": "6.2e+12", "log10_rate_constant_per_s": {"rev-vdW-DF2": [9.3, 10.0, 10.4], "r²SCAN+rVV10": [9.6, 10.2, 10.6], "optB88-vdW": [8.8, 9.5, 10.0], "RPBE": [8.6, 9.4, 9.9], "range": [1.0, 0.8, 0.7], "range_without_RPBE": [0.8, 0.7, 0.6]}}, "backward": {"rev-vdW-DF2_zero_point_change_to_the_top_eV": -0.01, "rev-vdW-DF2_prefactor_over_the_top_at_300_°C_per_s": "2.3e+12", "log10_rate_constant_per_s": {"rev-vdW-DF2": [11.5, 11.7, 11.8], "r²SCAN+rVV10": [10.4, 10.8, 11.0], "optB88-vdW": [12.0, 12.1, 12.2], "RPBE": [10.8, 11.1, 11.3], "range": [1.6, 1.3, 1.2], "range_without_RPBE": [1.6, 1.3, 1.2]}}, "from_the_gas": {"about": "Of an ideal gas that is trapped at every collision, and then either leaves or takes this step, on 15 sites a nm².", "collisions_per_site_and_s_at_10_Pa": [6300.0, 5700.0, 5300.0], "log10_chance_per_collision": {"rev-vdW-DF2": [0.0, 0.0, 0.0], "r²SCAN+rVV10": [0.0, 0.0, 0.0], "optB88-vdW": [0.0, 0.0, 0.0], "RPBE": [-5.8, -5.5, -5.2], "range": [5.8, 5.5, 5.2], "range_without_RPBE": [0.0, 0.0, 0.0]}}}, "in_rev-vdW-DF2": {"apart": {"AlCpCl2*": "Al to 2 Al and 1 Ni; Cl to 1 Al (×2)", "AlCpCl*": "Al to 2 Al and 2 Ni; Cl to 1 Al", "Cl*": "Cl to 1 Al and 2 Ni"}, "along_the_path": {"before": {"eV_against_the_top_on_the_structures_mesh": -0.11, "parting_Al1–Cl13_Å": 2.26, "bonded": "Al to 2 Al and 2 Ni; Cl to 1 Al; Cl to 1 Ni"}, "top": {"eV_against_the_top_on_the_structures_mesh": 0.0, "parting_Al1–Cl13_Å": 2.79, "bonded": "Al to 2 Al and 2 Ni; Cl to 1 Al; Cl to 1 Al and 1 Ni"}, "after": {"eV_against_the_top_on_the_structures_mesh": -0.07, "parting_Al1–Cl13_Å": 3.58, "bonded": "Al to 2 Al and 2 Ni; Cl to 1 Al; Cl to 1 Al and 2 Ni"}}, "at_the_top": {"bonds_to_the_slab_Å": {"Al1–Ni(s)": [2.36, 2.62], "Al1–Al(s)": [2.89, 2.9], "Cl12–Al(s)": [2.61], "Cl13–Al(s)": [2.42], "Cl13–Ni(s)": [2.57]}, "own_bonds_Å": {"C2–C4": 1.43, "C4–C6": 1.39, "Al1–C8": 2.05, "C6–C8": 1.46, "C2–C10": 1.39, "C8–C10": 1.45, "Al1–Cl12": 2.25, "Al1–Cl13": 2.79}, "bader_charge_e": -0.38, "bader_charges_e": {"Al1": 1.85, "C2": -0.07, "C4": -0.07, "C6": -0.11, "C8": -0.52, "C10": -0.1, "Cl12": -0.84, "Cl13": -0.75}, "work_function_eV": {"clean": 4.89, "with_it": 4.71}, "d_band_centre_of_the_bonded_atoms_when_clean_eV": -1.53, "largest_move_of_a_slab_atom_Å": 0.15, "wavenumbers_cm-1": "46i 32 56 61 79 88 92 113 117 123 158 188 216 370 422 590 638 722 752 780 818 820 858 889 977 985 1045 1055 1104 1231 1307 1367 1399 1458 3062 3099 3113 3130 3134", "structure_Å": "Al1 0.00 0.00 1.95; C2 -1.58 2.85 2.93; H3 -2.28 3.60 2.55; C4 -0.20 3.06 3.22; H5 0.33 4.00 3.10; C6 0.34 1.88 3.70; H7 1.36 1.72 4.05; C8 -0.70 0.86 3.67; H9 -0.72 0.00 4.35; C10 -1.90 1.52 3.20; H11 -2.88 1.06 3.11; Cl12 1.50 -1.51 2.70; Cl13 -2.15 -1.77 2.07; Al(s) -1.83 0.98 -0.07; Al(s) 1.63 -1.53 0.09; Ni(s) -0.87 -1.36 -0.12; Ni(s) 0.68 0.86 -0.14; Al(s) -3.46 -1.47 0.06"}}, "notes": ["No barrier was sought between the gas and its adsorbed state."], "run_times": ["a search for a fragment's poses with the learned potential PET-MAD (77 atoms): 666 s on 16 vCPUs (AMD EPYC).", "a search for a step's saddles with the learned potential PET-MAD (77 atoms): 670 s on 16 vCPUs (AMD EPYC).", "rev-vdW-DF2 search for a saddle and its ends in our DFT code, with the learned potential PET-MAD choosing the steps, 2 runs (77 atoms): 383 to 539 s each on 16 vCPUs (AMD EPYC).", "rev-vdW-DF2 relaxation of a slab in our DFT code (64 atoms): 23 s on 16 vCPUs (AMD EPYC).", "rev-vdW-DF2 single point on a slab in our DFT code, with a search for lower electronic states, 3 runs (64 to 77 atoms): 12 to 231 s each on 16 vCPUs (AMD EPYC).", "r²SCAN+rVV10 single point on a slab in our DFT code, with a search for lower electronic states, 2 runs (64 to 77 atoms): 68 to 143 s each on 16 vCPUs (AMD EPYC).", "optB88-vdW single point on a slab in our DFT code, with a search for lower electronic states, 2 runs (64 to 77 atoms): 25 to 34 s each on 16 vCPUs (AMD EPYC).", "RPBE single point on a slab in our DFT code, with a search for lower electronic states, 2 runs (64 to 77 atoms): 17 to 31 s each on 16 vCPUs (AMD EPYC).", "searches for saddles and their ends with a learned potential, and not DFT (77 atoms): 33 s on one shared H100.", "rev-vdW-DF2 force constants of an adsorbate by finite differences in our DFT code, 3 runs (77 atoms): 296 to 332 s each on 16 vCPUs (AMD EPYC)."]}